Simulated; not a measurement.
{"formula": "CdThBr6", "space_group": "R-3", "property": "orbital make-up of the electronic states", "method": {"name": "r²SCAN+rVV10, with Löwdin's projections of the states", "program": "our DFT code", "known_error": "In our tests on 61 crystals, our DFT code and VASP agreed within 0.05 eV on a centre and 1 point on a share nine times in ten, but another choice of orbitals often changes a share by 10 to 60% of itself, and typically moves a centre by 0.1 eV, or by 0.3 for an early metal's d and 0.7 for a metal's p."}, "notes": ["Our DFT code projects the states on free atoms' orbitals, made orthogonal by Löwdin's method, and our own script averages over energy, so counts and shares are approximate.", "A shell's centre is the mean energy of the middle 80% of its filled states, over all its element's atoms, and its marks are the means around their 10% and 90% points. Its count includes its share of the bonds, so a formally empty shell has one too.", "In our tests against measurement (in arXiv:1505.05245 and arXiv:2007.11150), r²SCAN put the d states of Zn and Cd 1.6 to 3.2 eV too high.", "The shares of the highest filled and the lowest empty state are means over any states that are degenerate with them. Those within 0.3 eV can differ, since a flatter band nearby can outweigh that state.", "In reality the 5f states of Th are much changed by spin–orbit coupling and by correlation, which are left out, so their figures are only a rough guide.", "The d shell of Th is wide enough to take in part of the neighbours' states, so its weight in the filled states can be too high.", "The f shell of Th is empty in the free atom, so its count is mixed in from other states, and its weight in the filled states depends much on the projection.", "r²SCAN puts the empty f levels of Th too low, so their share of the lowest empty states can be too high.", "These states are calculated without spin–orbit coupling, which would split Br 4p, Th 5f and Th 6d.", "The remaining notes are on the crystal's structure and ground state.", "The gap of a halide in r²SCAN+rVV10 is typically 25 to 35% too narrow, by our tests."], "caution": "Some of these results are doubtful; see the notes after them.", "structure": {"cell": {"a": 6.838, "c": 19.211}, "sites": [["Cd", "3a", 0, 0, 0], ["Th", "3b", 0, 0, 0.5], ["Br", "18f", 0.0046, 0.3276, 0.7485]], "relaxed_in": "r²SCAN+rVV10", "starting_structure": "a calculated one from the Alexandria database"}, "values": {"filled_shells": {"Cd 4d": {"electrons_per_atom": 10.0, "centre_eV": -7.05, "lower_mark_eV": -7.2, "upper_mark_eV": -7.0}, "Th 6d": {"electrons_per_atom": 2.1, "centre_eV": null, "lower_mark_eV": null, "upper_mark_eV": -0.7}, "Th 5f": {"electrons_per_atom": 0.6, "centre_eV": -0.73, "lower_mark_eV": -1.8, "upper_mark_eV": -0.2}, "Br 4p": {"electrons_per_atom": 5.4, "centre_eV": -1.16, "lower_mark_eV": -2.7, "upper_mark_eV": -0.2}}, "shares_within_0.3_eV_of_the_valence_band_top_percent": {"Br 4p": 95, "Th 5f": 2, "Th 6d": 1, "Cd 4d": 1, "the rest": 1}, "shares_within_0.3_eV_of_the_conduction_band_bottom_percent": {"Th 5f": 25, "Th 6d": 23, "Br 4p": 10, "the rest": 42}, "shares_of_the_highest_filled_state_percent": {"Br 4p": 96, "Th 5f": 2, "Cd 4d": 1}, "shares_of_the_lowest_empty_state_percent": {"Th 6d": 43, "Br 4p": 11, "the rest": 46}}, "ground_state": {"method": "r²SCAN+rVV10", "program": "our DFT code", "energy_above_hull_meV_per_atom": 68, "magnetic_order": "none"}, "notes_on_the_results": {"notes": ["Part of Th 6d lies far down, among the s bands, which pull its lower mark down to −13.5 eV, and can pull its centre too, which comes out at −3.20 eV, so neither is given as a value.", "Energies are from the valence-band top, and states are counted down to −12 eV, or −17 for Cd 4d, Th 6d and Br 4p. A shell may have gaps between its marks, so its centre is a mean and needn't be a level. Weight in a distant band can pull a mark far out, and the centre too.", "The rest of the states lies in shells that aren't named, such as most elements' outer s, or in no orbital, as between the atoms. At the conduction-band bottom it is so large that the named shells are a poor description. Most metals' empty p shells aren't projected on, so their neighbours' counts and shares take in part of that weight."]}, "run_times": {"this_property": ["Our DFT code, r²SCAN+rVV10 single point with density of states (8 atoms, 5×5×5 k-mesh, 10×10×10 k-mesh for the density of states): 23 s on 16 vCPUs (Intel Xeon)."]}}